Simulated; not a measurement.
{"material": "amorphous Si₀.₇Nd₀.₃O₁.₈₅ on GaN", "family": "amorphous insulators on GaN and silicon carbide", "design": {"channel": "GaN", "host": "Si", "guest": "Nd", "share": 0.3, "nitrogen": 0}, "what": "one cell of amorphous Si₀.₇Nd₀.₃O₁.₈₅", "formula": "Nd12O74Si28", "method": "Quenched from the melt with the learned potential PET-MAD, which also gave the vibrations, and relaxed with its cell in r²SCAN (our DFT code). The gap with vibrations is from one snapshot, so its difference from the gap at rest is noisy. A gap is at Γ. It passes over one filled level for every 20 anions, and up to as many empty ones that are spread over fewer than ten atoms. The optical permittivity is from r²SCAN in VASP.", "check_against_measurements": {"summary": "Barriers for holes were compared with 18 photoemission values from three groups, mostly of simple oxides on GaN. A change of insulator within one group's values was 0.63 eV off, against 1.03 eV for predicting no change, but among the metal oxides alone it was hardly better than predicting no change. Barriers for electrons failed the same check (1.6 eV off, no better than no change), and oxynitrides, the interface's own dipole and the other properties are unchecked.", "properties": {"barrier for holes": {"bar": "missed, with an error in a change of 0.63 eV, where 0.5 was allowed and predicting no change gives 1.03", "least_change_taken_as_resolved": "0.65 eV"}}, "failed": {"barrier for electrons": "an error in a change of 1.63 eV, against a bar of 0.50 and 1.60 for predicting no change"}}, "known_limit": "Against 12 measured cases on GaN and SiC, ten of this method's conduction edges were within about 0.8 eV, as often high as low. MgO's was about 3 eV too low, and that of an oxide of Al and Ti 1.5 eV too high. So a change in the barrier for electrons between insulators was no better than predicting none. Where our DFT code holds a lanthanide's 4f shell in the core, it uses pslibrary's PAW files with an added f projector. That projector was set by agreement with VASP, so a repeat in VASP isn't wholly independent.", "caveats": ["The learned potential treated Nd as La. DFT has Nd with its 4f shell in the core, so the edges leave out any 4f levels.", "By our own rule, a cell is partly crystallised if its cations' strongest Bragg peak is over half a perfect crystal's. Glassy ones have 0.15 to 0.4 of it, and some lie between.", "The hybrid's gaps of these glasses can miss those of real films by about 2 eV either way. Silica's is 9.9 eV against a measured 8.9 (Afanas'ev and Stesmans, 2000), and MgO's barriers on GaN are 2.3 eV for holes and 0.1 for electrons, against a measured 1.2 and 2.8 (Supardan and colleagues, 2019)."], "quench_ps": 14.1, "partly_crystallised": false, "density_g_cm3": 3.851, "optical_permittivity_zz": 2.765, "gap_ev": {"r2scan": 4.708, "hse06": 5.791, "dielectric_dependent_pbe0": 7.628, "dielectric_dependent_pbe0_with_vibrations": 7.502}, "cations": {"Nd": {"anions_around": 6.833, "median_bond_angstrom": 2.478}, "Si": {"anions_around": 4.0, "median_bond_angstrom": 1.625}}, "largest_force_left_ev_angstrom": 0.055, "structure_from_learned_potential": {"lattice_angstrom": [[11.909, 0.0, 0.0], [0.0, 11.909, 0.0], [0.0, 0.0, 11.909]], "sites_fractional": [["Si", 0.8479, 0.2923, 0.5426], ["Nd", 0.8129, 0.64, 0.3129], ["Nd", 0.1523, 0.1571, 0.3313], ["Nd", 0.1648, 0.6152, 0.0935], ["Si", 0.5178, 0.0007, 0.1479], ["O", 0.1225, 0.478, 0.559], ["O", 0.8433, 0.9677, 0.4908], ["O", 0.8129, 0.1671, 0.5873], ["Si", 0.8676, 0.7158, 0.0375], ["O", 0.8083, 0.4413, 0.8676], ["O", 0.6187, 0.2677, 0.974], ["O", 0.3334, 0.1921, 0.7604], ["Si", 0.6271, 0.3126, 0.1011], ["O", 0.9869, 0.2599, 0.223], ["O", 0.6111, 0.7921, 0.9098], ["O", 0.2771, 0.0328, 0.9516], ["O", 0.5112, 0.8947, 0.2329], ["O", 0.1938, 0.0876, 0.1611], ["O", 0.5784, 0.3975, 0.4313], ["Nd", 0.478, 0.1353, 0.8846], ["O", 0.1765, 0.9846, 0.6588], ["Si", 0.6458, 0.4449, 0.5341], ["Nd", 0.9158, 0.3862, 0.0531], ["Si", 0.7588, 0.1095, 0.1766], ["O", 0.9979, 0.0155, 0.9377], ["O", 0.0691, 0.4321, 0.7696], ["Si", 0.0207, 0.1434, 0.8969], ["O", 0.4855, 0.9757, 0.0204], ["O", 0.2294, 0.8075, 0.534], ["Nd", 0.3348, 0.846, 0.9811], ["O", 0.4052, 0.1546, 0.5356], ["Si", 0.8126, 0.6142, 0.6035], ["Si", 0.8819, 0.0483, 0.5925], ["O", 0.525, 0.9962, 0.4332], ["O", 0.2645, 0.6038, 0.7646], ["O", 0.4785, 0.7782, 0.411], ["O", 0.8902, 0.8595, 0.3058], ["Si", 0.5693, 0.5522, 0.1745], ["O", 0.8671, 0.855, 0.9992], ["Si", 0.9526, 0.3571, 0.3095], ["O", 0.7369, 0.3565, 0.5923], ["Si", 0.1888, 0.7188, 0.786], ["O", 0.9153, 0.225, 0.9105], ["Si", 0.3558, 0.5651, 0.8581], ["Si", 0.7598, 0.5659, 0.8494], ["O", 0.8647, 0.9855, 0.708], ["O", 0.7301, 0.5512, 0.5104], ["O", 0.7864, 0.0657, 0.3027], ["O", 0.3748, 0.3509, 0.6139], ["Si", 0.2292, 0.122, 0.0383], ["Si", 0.4027, 0.0255, 0.4878], ["O", 0.6885, 0.8676, 0.3645], ["O", 0.5478, 0.2859, 0.7492], ["O", 0.1795, 0.7298, 0.9213], ["O", 0.0872, 0.4338, 0.0258], ["O", 0.0423, 0.0088, 0.343], ["Si", 0.8, 0.9452, 0.3654], ["O", 0.0818, 0.7279, 0.708], ["O", 0.6366, 0.594, 0.2822], ["O", 0.7389, 0.2449, 0.158], ["O", 0.2933, 0.5182, 0.9677], ["O", 0.2322, 0.556, 0.3759], ["O", 0.5499, 0.6489, 0.0781], ["O", 0.3214, 0.2718, 0.2773], ["O", 0.6458, 0.4464, 0.1163], ["O", 0.3321, 0.2215, 0.0517], ["O", 0.4448, 0.5116, 0.2112], ["O", 0.4143, 0.4534, 0.8054], ["Si", 0.4769, 0.3901, 0.7019], ["Si", 0.2712, 0.8872, 0.6341], ["Si", 0.3955, 0.2192, 0.1783], ["O", 0.2812, 0.8219, 0.7548], ["O", 0.0131, 0.6071, 0.4152], ["O", 0.0739, 0.1487, 0.7715], ["O", 0.6428, 0.0517, 0.1416], ["O", 0.9861, 0.6658, 0.0742], ["O", 0.4305, 0.0905, 0.2016], ["Nd", 0.4001, 0.4338, 0.3705], ["Si", 0.9386, 0.9619, 0.0479], ["Si", 0.0231, 0.8965, 0.274], ["Si", 0.0216, 0.4482, 0.6467], ["O", 0.87, 0.3092, 0.4113], ["O", 0.301, 0.0042, 0.4016], ["O", 0.9256, 0.5431, 0.6296], ["O", 0.2837, 0.7659, 0.1411], ["O", 0.7493, 0.6196, 0.7232], ["O", 0.1007, 0.7965, 0.3165], ["O", 0.7798, 0.7, 0.1351], ["O", 0.074, 0.3947, 0.3663], ["O", 0.9568, 0.3298, 0.6137], ["O", 0.1979, 0.1984, 0.5893], ["Si", 0.3305, 0.2202, 0.6291], ["Nd", 0.0309, 0.7717, 0.5278], ["Nd", 0.7402, 0.9094, 0.8363], ["Si", 0.5658, 0.6718, 0.9462], ["O", 0.6555, 0.0763, 0.8299], ["O", 0.6307, 0.5657, 0.8925], ["O", 0.1246, 0.192, 0.976], ["O", 0.8931, 0.46, 0.2447], ["O", 0.5135, 0.2853, 0.1707], ["O", 0.8403, 0.7298, 0.5436], ["O", 0.8547, 0.0587, 0.0942], ["Nd", 0.1962, 0.3669, 0.885], ["Nd", 0.738, 0.2582, 0.8031], ["O", 0.5575, 0.4768, 0.6349], ["O", 0.4377, 0.6687, 0.8897], ["Nd", 0.2993, 0.7944, 0.3367], ["Si", 0.117, 0.1045, 0.6508], ["Si", 0.5518, 0.8785, 0.3654], ["Si", 0.1122, 0.5157, 0.426], ["O", 0.0115, 0.0873, 0.5668], ["O", 0.8305, 0.6618, 0.9165], ["O", 0.3879, 0.9508, 0.6043], ["O", 0.0256, 0.9148, 0.1383]]}, "structure_after_r2scan": {"lattice_angstrom": [[11.878, 0.383, 0.032], [0.383, 11.801, 0.127], [0.032, 0.127, 11.398]], "sites_fractional": [["Si", 0.844, 0.2942, 0.5468], ["Nd", 0.8242, 0.6477, 0.3007], ["Nd", 0.1476, 0.1511, 0.3263], ["Nd", 0.168, 0.623, 0.1311], ["Si", 0.5242, 0.9894, 0.1344], ["O", 0.1231, 0.4723, 0.549], ["O", 0.8335, 0.9832, 0.4963], ["O", 0.8169, 0.174, 0.6124], ["Si", 0.8706, 0.723, 0.0474], ["O", 0.8077, 0.4382, 0.854], ["O", 0.5923, 0.2684, 0.9715], ["O", 0.3175, 0.2313, 0.7752], ["Si", 0.6128, 0.3137, 0.1013], ["O", 0.9774, 0.2328, 0.2148], ["O", 0.6163, 0.7956, 0.8895], ["O", 0.281, 0.0464, 0.9281], ["O", 0.526, 0.893, 0.2355], ["O", 0.2055, 0.0796, 0.1516], ["O", 0.5826, 0.4104, 0.4286], ["Nd", 0.4755, 0.1374, 0.8783], ["O", 0.1833, 0.9993, 0.661], ["Si", 0.6437, 0.4616, 0.5346], ["Nd", 0.9254, 0.4008, 0.0347], ["Si", 0.7524, 0.0957, 0.1581], ["O", 0.0242, 0.0216, 0.9381], ["O", 0.0725, 0.4202, 0.7732], ["Si", 0.0213, 0.1544, 0.8948], ["O", 0.4751, 0.9615, 0.0098], ["O", 0.2217, 0.8094, 0.5358], ["Nd", 0.3163, 0.8548, 0.9777], ["O", 0.4138, 0.1466, 0.5744], ["Si", 0.8171, 0.6259, 0.6007], ["Si", 0.8906, 0.0512, 0.5977], ["O", 0.5333, 0.9915, 0.4495], ["O", 0.25, 0.601, 0.7873], ["O", 0.4712, 0.784, 0.4182], ["O", 0.9068, 0.8558, 0.3233], ["Si", 0.5712, 0.5623, 0.1765], ["O", 0.8963, 0.8462, 0.9715], ["Si", 0.9347, 0.3327, 0.2998], ["O", 0.736, 0.3682, 0.6007], ["Si", 0.1683, 0.7189, 0.806], ["O", 0.9064, 0.2282, 0.9169], ["Si", 0.3578, 0.5732, 0.8744], ["Si", 0.7626, 0.569, 0.8512], ["O", 0.8884, 0.9822, 0.717], ["O", 0.7264, 0.5672, 0.5165], ["O", 0.7737, 0.0482, 0.2903], ["O", 0.3718, 0.3634, 0.6011], ["Si", 0.2311, 0.1294, 0.0256], ["Si", 0.4109, 0.0243, 0.5095], ["O", 0.6962, 0.8527, 0.3789], ["O", 0.5426, 0.2861, 0.7385], ["O", 0.1592, 0.7357, 0.9454], ["O", 0.0964, 0.4523, 0.0413], ["O", 0.0944, 0.9709, 0.3443], ["Si", 0.7998, 0.9362, 0.3723], ["O", 0.0642, 0.7228, 0.7213], ["O", 0.654, 0.5962, 0.2755], ["O", 0.724, 0.2332, 0.1517], ["O", 0.3095, 0.529, 0.9966], ["O", 0.2155, 0.5075, 0.3373], ["O", 0.5527, 0.6627, 0.0748], ["O", 0.3099, 0.261, 0.2807], ["O", 0.6339, 0.4463, 0.1106], ["O", 0.3309, 0.2274, 0.0437], ["O", 0.4473, 0.5361, 0.2236], ["O", 0.4118, 0.4583, 0.8117], ["Si", 0.4715, 0.3989, 0.6973], ["Si", 0.2637, 0.8855, 0.6401], ["Si", 0.3916, 0.2174, 0.1773], ["O", 0.2588, 0.8185, 0.7672], ["O", 0.0013, 0.5731, 0.3885], ["O", 0.0615, 0.1631, 0.7605], ["O", 0.6451, 0.038, 0.1056], ["O", 0.9729, 0.6621, 0.1209], ["O", 0.4439, 0.0904, 0.1926], ["Nd", 0.4028, 0.4183, 0.3593], ["Si", 0.953, 0.9539, 0.0345], ["Si", 0.0376, 0.8729, 0.2776], ["Si", 0.0243, 0.4408, 0.6459], ["O", 0.8505, 0.2934, 0.4071], ["O", 0.3109, 0.0259, 0.4148], ["O", 0.9319, 0.547, 0.6272], ["O", 0.2848, 0.78, 0.1504], ["O", 0.7664, 0.6485, 0.7309], ["O", 0.1113, 0.7574, 0.3117], ["O", 0.7729, 0.7567, 0.1362], ["O", 0.0573, 0.3535, 0.3683], ["O", 0.9594, 0.3319, 0.6021], ["O", 0.1979, 0.2111, 0.5798], ["Si", 0.3235, 0.2368, 0.6351], ["Nd", 0.0521, 0.7115, 0.5245], ["Nd", 0.7471, 0.9112, 0.8306], ["Si", 0.5649, 0.6831, 0.9364], ["O", 0.656, 0.078, 0.8248], ["O", 0.6302, 0.5709, 0.8835], ["O", 0.1234, 0.2104, 0.97], ["O", 0.8817, 0.443, 0.2303], ["O", 0.4984, 0.2974, 0.1821], ["O", 0.8568, 0.7317, 0.5262], ["O", 0.8547, 0.0454, 0.076], ["Nd", 0.2125, 0.3862, 0.9], ["Nd", 0.7283, 0.2586, 0.8053], ["O", 0.549, 0.492, 0.6365], ["O", 0.433, 0.6826, 0.8849], ["Nd", 0.2958, 0.8401, 0.3376], ["Si", 0.1153, 0.1178, 0.6406], ["Si", 0.5573, 0.8725, 0.3753], ["Si", 0.1017, 0.4772, 0.4041], ["O", 0.0133, 0.0957, 0.5497], ["O", 0.8381, 0.631, 0.9477], ["O", 0.3885, 0.932, 0.6172], ["O", 0.0312, 0.9008, 0.1374]]}, "run_times": ["r²SCAN and HSE06 on the channel's crystal in our DFT code (4 atoms): 11 s on 16 vCPUs (Intel Xeon).", "melt, quench and vibrations of the glass with PET-MAD, 6 runs (114 atoms): 889 to 2,690 s each on 4 vCPUs (AMD EPYC, Intel Xeon).", "r²SCAN relaxation of the glass in our DFT code, 6 runs (114 atoms): 213 to 522 s each on 16 vCPUs (AMD EPYC, Intel Xeon).", "levels of the glass in our DFT code, once with HSE06 and twice with dielectric-dependent PBE0, 6 runs (114 atoms): 243 to 444 s each on 16 vCPUs (AMD EPYC, Intel Xeon).", "melt and quench of the insulator on the channel with PET-MAD, 10 runs (291 atoms): 892 to 2,633 s each on 16 vCPUs (AMD EPYC, Intel Xeon).", "r²SCAN relaxation of the stack in our DFT code, 10 runs (381 atoms): 456 to 817 s each on 16 vCPUs (AMD EPYC)."]}